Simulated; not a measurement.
{"formula": "V3(P2S6)2", "space_group": "C2", "property": "electric field gradients and quadrupole couplings", "method": {"name": "r²SCAN+rVV10", "program": "dft", "known_error": "In our tests on 74 crystals, none a known magnet or with a U, 83 quadrupole couplings lay typically 10% from the measured ones, but small ones can be far off, and in four salts with nearly degenerate d orbitals Fe's Mössbauer splittings were mostly 1.6 to 3 times too large."}, "notes": ["The gradients are for atoms at rest. Vzz is the tensor's principal value of largest size. A coupling is the size of eQVzz/h, for the isotope's tabulated quadrupole moment Q (Stone, IAEA, INDC(NDS)-0833, 2021). A site's number counts its element's sites in the structure's order.", "The gradients are those of the magnetic state, whose order, uneven filling of the orbitals or slight distortion can give a site a gradient or an asymmetry that the structure's symmetry forbids. Where it makes a site's atoms differ, the largest is given. An NQR line leaves out the hyperfine field of that order, which would split it.", "The remaining notes are on the crystal's structure and ground state.", "Without a U, r²SCAN+rVV10 can turn an insulating sulfide or selenide with moments into a metal, as r²SCAN did GaV₄S₈ in our tests, though most such metals had no gap in HSE06 either.", "r²SCAN+rVV10 can give a metal moments that are too large, or that the real one lacks, and can choose the wrong order."], "caution": "Some of these results are doubtful; see the notes after them.", "values": {"sites": {"V1": {"Vzz_1e21_V_per_m2": -0.85, "asymmetry": 0.1, "Vzz_axis": "at 50° to its shortest bond (to S)", "isotope": "51V", "quadrupole_coupling_size_MHz": 1.07, "highest_NQR_line_MHz": 0.229}, "V2": {"Vzz_1e21_V_per_m2": -0.6, "asymmetry": 0.04, "Vzz_axis": "at 46° to its shortest bond (to S)", "isotope": "51V", "quadrupole_coupling_size_MHz": 0.754, "highest_NQR_line_MHz": 0.162}, "V3": {"Vzz_1e21_V_per_m2": 5.37, "asymmetry": 0.33, "Vzz_axis": "towards a neighbouring S", "isotope": "51V", "quadrupole_coupling_size_MHz": 6.76, "highest_NQR_line_MHz": 1.43}, "P1": {"Vzz_1e21_V_per_m2": -0.95, "asymmetry": 0.11}, "P2": {"Vzz_1e21_V_per_m2": -0.95, "asymmetry": 0.88}, "S1": {"Vzz_1e21_V_per_m2": 16.4, "asymmetry": 0.24, "isotope": "33S", "quadrupole_coupling_size_MHz": 27.5, "highest_NQR_line_MHz": 13.9}, "S2": {"Vzz_1e21_V_per_m2": 18.1, "asymmetry": 0.04, "isotope": "33S", "quadrupole_coupling_size_MHz": 30.4, "highest_NQR_line_MHz": 15.2}, "S3": {"Vzz_1e21_V_per_m2": 18.2, "asymmetry": 0.04, "isotope": "33S", "quadrupole_coupling_size_MHz": 30.6, "highest_NQR_line_MHz": 15.3}, "S4": {"Vzz_1e21_V_per_m2": 17.6, "asymmetry": 0.44, "isotope": "33S", "quadrupole_coupling_size_MHz": 29.5, "highest_NQR_line_MHz": 15.2}, "S5": {"Vzz_1e21_V_per_m2": 18.2, "asymmetry": 0.03, "isotope": "33S", "quadrupole_coupling_size_MHz": 30.5, "highest_NQR_line_MHz": 15.3}, "S6": {"Vzz_1e21_V_per_m2": 16.2, "asymmetry": 0.41, "isotope": "33S", "quadrupole_coupling_size_MHz": 27.2, "highest_NQR_line_MHz": 14.0}}}, "structure": {"cell": {"a": 5.885, "b": 10.238, "c": 12.879, "beta": 99.08}, "sites": [["V", "2a", 0, 0, 0], ["V", "2a", 0, 0.3347, 0], ["V", "2b", 0, 0.8404, 0.5], ["P", "4c", 0.0289, 0.6671, 0.0854], ["P", "4c", 0.031, 0.1632, 0.5849], ["S", "4c", 0.1014, 0.9886, 0.3757], ["S", "4c", 0.1201, 0.1675, 0.8767], ["S", "4c", 0.125, 0.4991, 0.8755], ["S", "4c", 0.1258, 0.6774, 0.3761], ["S", "4c", 0.126, 0.8355, 0.8764], ["S", "4c", 0.1521, 0.3197, 0.3761]], "relaxed_in": "r²SCAN+rVV10", "starting_structure": "a calculated one from the Materials Project"}, "ground_state": {"method": "r²SCAN+rVV10", "program": "dft", "energy_above_hull_meV_per_atom": 14, "magnetic_order": "ferrimagnetic", "kind_of_order_is_decided_in_this_method": false}, "notes_on_the_results": {"notes": ["By Löwdin's projections, V1's d orbitals hold 3.80 electrons, and dxy + dx²−y² − (dxz + dyz)/2 − dz² is +0.02, with z along the axis of Vzz; V2's d orbitals hold 3.79 electrons, and dxy + dx²−y² − (dxz + dyz)/2 − dz² is +0.04, with z along the axis of Vzz; V3's d orbitals hold 3.59 electrons, and dxy + dx²−y² − (dxz + dyz)/2 − dz² is +0.36, with z along the axis of Vzz. These counts move charge from anions to cations, so they compare only between sites with like neighbours, and to about 0.03 electron. A positive imbalance makes Vzz more positive, but uneven p orbitals, which aren't counted, often outweigh it.", "At P1, P2, S1, S2, S3, S4, S5 and S6, a coarser mesh of k-points may change the gradient by up to a quarter, or by 0.04 × 10²¹ V/m² where it is small.", "Where the asymmetry is near 1, Vzz's sign and axis say little.", "The remaining notes are on the crystal's structure and ground state.", "The magnetic order is undecided, since the lowest states are too close to rank with confidence."]}, "run_times": {"this_property": ["r²SCAN+rVV10 single point with electric field gradients, 2 runs (19 atoms, spin-polarised): 1.9 min (288 k-points) and 4.2 min (605 k-points) on 16 vCPUs (AMD EPYC).", "r²SCAN+rVV10 single point (19 atoms, 300 k-points, spin-polarised): 2.7 min on 16 vCPUs (AMD EPYC).", "Together these used 2.4 vCPU-hours."]}}